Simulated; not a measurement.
{"material": "amorphous Hf₀.₈Mg₀.₂O₁.₈ on 4H-SiC", "family": "amorphous insulators on GaN and silicon carbide", "design": {"channel": "4H-SiC", "host": "Hf", "guest": "Mg", "share": 0.2, "nitrogen": 0}, "what": "one cell of amorphous Hf₀.₈Mg₀.₂O₁.₈", "formula": "Hf28Mg7O63", "method": "Quenched from the melt with the learned potential PET-MAD, which also gave the vibrations, and relaxed with its cell in r²SCAN (our DFT code). The gap with vibrations is from one snapshot, so its difference from the gap at rest is noisy. A gap is at Γ. It passes over one filled level for every 20 anions, and up to as many empty ones that are spread over fewer than ten atoms. The optical permittivity is from r²SCAN in VASP.", "check_against_measurements": {"summary": "Barriers for holes were compared with 18 photoemission values from three groups, mostly of simple oxides on GaN. A change of insulator within one group's values was 0.63 eV off, against 1.03 eV for predicting no change, but among the metal oxides alone it was hardly better than predicting no change. Barriers for electrons failed the same check (1.6 eV off, no better than no change), and oxynitrides, the interface's own dipole and the other properties are unchecked.", "properties": {"barrier for holes": {"bar": "missed, with an error in a change of 0.63 eV, where 0.5 was allowed and predicting no change gives 1.03", "least_change_taken_as_resolved": "0.65 eV"}}, "failed": {"barrier for electrons": "an error in a change of 1.63 eV, against a bar of 0.50 and 1.60 for predicting no change"}}, "known_limit": "Against 12 measured cases on GaN and SiC, ten of this method's conduction edges were within about 0.8 eV, as often high as low. MgO's was about 3 eV too low, and that of an oxide of Al and Ti 1.5 eV too high. So a change in the barrier for electrons between insulators was no better than predicting none.", "caveats": ["By our own rule, a cell is partly crystallised if its cations' strongest Bragg peak is over half a perfect crystal's. Glassy ones have 0.15 to 0.4 of it, and some lie between.", "The hybrid's gaps of these glasses can miss those of real films by about 2 eV either way. Silica's is 9.9 eV against a measured 8.9 (Afanas'ev and Stesmans, 2000), and MgO's barriers on GaN are 2.3 eV for holes and 0.1 for electrons, against a measured 1.2 and 2.8 (Supardan and colleagues, 2019)."], "quench_ps": 14.1, "partly_crystallised": false, "density_g_cm3": 8.581, "optical_permittivity_zz": 4.121, "gap_ev": {"r2scan": 4.622, "hse06": 5.659, "dielectric_dependent_pbe0": 6.338, "dielectric_dependent_pbe0_with_vibrations": 6.171}, "cations": {"Hf": {"anions_around": 6.607, "median_bond_angstrom": 2.103}, "Mg": {"anions_around": 5.0, "median_bond_angstrom": 2.071}}, "largest_force_left_ev_angstrom": 0.032, "structure_from_learned_potential": {"lattice_angstrom": [[10.679, 0.0, 0.0], [0.0, 10.679, 0.0], [0.0, 0.0, 10.679]], "sites_fractional": [["O", 0.5306, 0.3871, 0.7808], ["O", 0.9316, 0.5655, 0.662], ["O", 0.1151, 0.0603, 0.3288], ["O", 0.3532, 0.969, 0.0303], ["Hf", 0.9044, 0.4272, 0.0012], ["Mg", 0.176, 0.8836, 0.0797], ["O", 0.8839, 0.3564, 0.3711], ["Hf", 0.0608, 0.1525, 0.1766], ["Hf", 0.0335, 0.4125, 0.6895], ["O", 0.4381, 0.8853, 0.7497], ["O", 0.5442, 0.836, 0.9592], ["Hf", 0.8819, 0.914, 0.0262], ["O", 0.3147, 0.2104, 0.6018], ["O", 0.9862, 0.3186, 0.8485], ["O", 0.785, 0.6769, 0.2226], ["Hf", 0.3524, 0.3364, 0.7299], ["O", 0.0391, 0.8081, 0.3901], ["O", 0.4197, 0.1228, 0.8036], ["Hf", 0.4895, 0.4223, 0.4215], ["Mg", 0.1998, 0.1876, 0.4507], ["O", 0.2445, 0.2798, 0.8663], ["O", 0.4308, 0.2642, 0.3351], ["Hf", 0.589, 0.4194, 0.9582], ["O", 0.2602, 0.8311, 0.2306], ["Hf", 0.0605, 0.9224, 0.712], ["Hf", 0.7745, 0.4835, 0.2743], ["Mg", 0.2058, 0.5735, 0.9067], ["O", 0.5138, 0.6723, 0.592], ["Hf", 0.744, 0.1769, 0.1049], ["O", 0.9318, 0.2681, 0.0996], ["O", 0.6964, 0.3327, 0.1991], ["O", 0.2077, 0.4782, 0.7401], ["O", 0.2411, 0.7266, 0.0086], ["Hf", 0.5282, 0.104, 0.4038], ["Hf", 0.5219, 0.949, 0.1294], ["Hf", 0.5426, 0.7478, 0.411], ["Mg", 0.7528, 0.9617, 0.3056], ["O", 0.14, 0.5557, 0.5131], ["Hf", 0.353, 0.0248, 0.6397], ["O", 0.0089, 0.8245, 0.1269], ["O", 0.7491, 0.3085, 0.9331], ["Mg", 0.3395, 0.8265, 0.8926], ["Hf", 0.3021, 0.6347, 0.6082], ["Hf", 0.8719, 0.6911, 0.8029], ["Hf", 0.2118, 0.9064, 0.3909], ["O", 0.3818, 0.5021, 0.2818], ["O", 0.9234, 0.0542, 0.6785], ["O", 0.0884, 0.0393, 0.0256], ["O", 0.979, 0.8494, 0.8675], ["O", 0.6229, 0.3245, 0.5079], ["O", 0.7907, 0.7533, 0.9607], ["O", 0.142, 0.7517, 0.6568], ["O", 0.8362, 0.3242, 0.6576], ["O", 0.7047, 0.8329, 0.4562], ["O", 0.6177, 0.56, 0.3738], ["Hf", 0.0036, 0.6889, 0.5335], ["Hf", 0.9789, 0.6863, 0.2409], ["O", 0.692, 0.1042, 0.7309], ["O", 0.3801, 0.46, 0.5667], ["Hf", 0.304, 0.6484, 0.1767], ["O", 0.1446, 0.5975, 0.2689], ["O", 0.2147, 0.9772, 0.8084], ["O", 0.3446, 0.047, 0.4321], ["O", 0.6785, 0.854, 0.7479], ["O", 0.8302, 0.0739, 0.9454], ["O", 0.5175, 0.9237, 0.3256], ["O", 0.9504, 0.4999, 0.1746], ["O", 0.4982, 0.7254, 0.1999], ["O", 0.7419, 0.0814, 0.4526], ["O", 0.1578, 0.3091, 0.2888], ["O", 0.4715, 0.3262, 0.0561], ["O", 0.5368, 0.5999, 0.9532], ["O", 0.7367, 0.5176, 0.0536], ["O", 0.7071, 0.8854, 0.1355], ["O", 0.8757, 0.0526, 0.188], ["O", 0.8992, 0.8142, 0.6376], ["Hf", 0.7481, 0.9569, 0.6013], ["Hf", 0.0572, 0.4378, 0.3776], ["O", 0.0782, 0.3185, 0.534], ["O", 0.9885, 0.5685, 0.9012], ["O", 0.5366, 0.0171, 0.5747], ["O", 0.2429, 0.1907, 0.1111], ["Hf", 0.6537, 0.6985, 0.0786], ["O", 0.7078, 0.5908, 0.7647], ["Hf", 0.3279, 0.3487, 0.1708], ["Hf", 0.5508, 0.7067, 0.7778], ["Mg", 0.7955, 0.2532, 0.4901], ["Hf", 0.2604, 0.1129, 0.9386], ["O", 0.5925, 0.083, 0.0048], ["O", 0.34, 0.765, 0.4648], ["O", 0.2643, 0.4907, 0.0651], ["O", 0.9162, 0.5863, 0.4005], ["Hf", 0.5702, 0.0045, 0.8352], ["O", 0.1731, 0.9857, 0.5705], ["O", 0.358, 0.6627, 0.7876], ["Mg", 0.6786, 0.4261, 0.6671], ["Hf", 0.8496, 0.1887, 0.7955], ["O", 0.6191, 0.0967, 0.232]]}, "structure_after_r2scan": {"lattice_angstrom": [[10.296, -0.035, -0.04], [-0.035, 10.72, 0.023], [-0.04, 0.023, 10.828]], "sites_fractional": [["O", 0.5421, 0.3978, 0.771], ["O", 0.9456, 0.5519, 0.6812], ["O", 0.1308, 0.0545, 0.3071], ["O", 0.3376, 0.9928, 0.0286], ["Hf", 0.9062, 0.4323, 0.0059], ["Mg", 0.1771, 0.8951, 0.0909], ["O", 0.8827, 0.3479, 0.3687], ["Hf", 0.05, 0.1562, 0.171], ["Hf", 0.0584, 0.3904, 0.6933], ["O", 0.4446, 0.9027, 0.7629], ["O", 0.5319, 0.8411, 0.9747], ["Hf", 0.8848, 0.9203, 0.0262], ["O", 0.3665, 0.2088, 0.5724], ["O", 0.9764, 0.3262, 0.8545], ["O", 0.7755, 0.6719, 0.2337], ["Hf", 0.3668, 0.3279, 0.7108], ["O", 0.0375, 0.8004, 0.4003], ["O", 0.4174, 0.1404, 0.8039], ["Hf", 0.4838, 0.4042, 0.4111], ["Mg", 0.2299, 0.1882, 0.4206], ["O", 0.1978, 0.2468, 0.7758], ["O", 0.4041, 0.2508, 0.3215], ["Hf", 0.5832, 0.4258, 0.9513], ["O", 0.2888, 0.8455, 0.229], ["Hf", 0.0589, 0.9207, 0.7065], ["Hf", 0.7698, 0.4761, 0.2761], ["Mg", 0.2122, 0.5885, 0.9081], ["O", 0.5165, 0.6803, 0.6074], ["Hf", 0.7269, 0.1821, 0.1095], ["O", 0.9144, 0.2736, 0.1039], ["O", 0.6673, 0.3389, 0.1987], ["O", 0.2291, 0.4786, 0.7442], ["O", 0.2421, 0.7378, 0.0175], ["Hf", 0.5358, 0.1076, 0.4122], ["Hf", 0.5067, 0.9485, 0.1401], ["Hf", 0.5497, 0.7397, 0.4171], ["Mg", 0.7478, 0.9552, 0.3068], ["O", 0.1444, 0.55, 0.5178], ["Hf", 0.3598, 0.0266, 0.6385], ["O", 0.0056, 0.8299, 0.1424], ["O", 0.7398, 0.3094, 0.9347], ["Mg", 0.3325, 0.8422, 0.8974], ["Hf", 0.3086, 0.6335, 0.6143], ["Hf", 0.8887, 0.6911, 0.8177], ["Hf", 0.2153, 0.8995, 0.3903], ["O", 0.3841, 0.492, 0.2734], ["O", 0.918, 0.0533, 0.687], ["O", 0.0709, 0.0394, 0.0225], ["O", 0.9878, 0.8536, 0.8712], ["O", 0.6145, 0.2808, 0.4735], ["O", 0.7987, 0.7529, 0.97], ["O", 0.1458, 0.7496, 0.6549], ["O", 0.8378, 0.3196, 0.6525], ["O", 0.7176, 0.8167, 0.4719], ["O", 0.6211, 0.5425, 0.395], ["Hf", 0.9986, 0.6758, 0.5436], ["Hf", 0.9751, 0.6878, 0.2507], ["O", 0.6762, 0.1188, 0.727], ["O", 0.3915, 0.4576, 0.5614], ["Hf", 0.3085, 0.6509, 0.1777], ["O", 0.1494, 0.6041, 0.2753], ["O", 0.2136, 0.9766, 0.8059], ["O", 0.3522, 0.032, 0.4311], ["O", 0.6854, 0.8677, 0.7685], ["O", 0.7977, 0.0666, 0.9392], ["O", 0.5415, 0.9112, 0.3312], ["O", 0.9512, 0.5008, 0.1817], ["O", 0.5035, 0.7086, 0.2117], ["O", 0.7541, 0.0682, 0.4544], ["O", 0.1519, 0.307, 0.2766], ["O", 0.4497, 0.3228, 0.0241], ["O", 0.5325, 0.6066, 0.9543], ["O", 0.7353, 0.5177, 0.0546], ["O", 0.7038, 0.8867, 0.1365], ["O", 0.8681, 0.0584, 0.1851], ["O", 0.8997, 0.8049, 0.6482], ["Hf", 0.7428, 0.9506, 0.6051], ["Hf", 0.0614, 0.4347, 0.3789], ["O", 0.0971, 0.3116, 0.5265], ["O", 0.0042, 0.5757, 0.9202], ["O", 0.5434, 0.9947, 0.5698], ["O", 0.1984, 0.2343, 0.0618], ["Hf", 0.653, 0.7014, 0.0828], ["O", 0.7148, 0.6034, 0.7777], ["Hf", 0.3201, 0.3498, 0.1576], ["Hf", 0.5518, 0.7206, 0.7885], ["Mg", 0.8024, 0.2411, 0.4909], ["Hf", 0.2456, 0.1249, 0.9189], ["O", 0.5715, 0.0901, 0.0216], ["O", 0.3432, 0.7544, 0.4609], ["O", 0.2643, 0.501, 0.0628], ["O", 0.9148, 0.5761, 0.4067], ["Hf", 0.5792, 0.0172, 0.8522], ["O", 0.176, 0.9838, 0.5683], ["O", 0.3529, 0.6808, 0.793], ["Mg", 0.7068, 0.4528, 0.6761], ["Hf", 0.8395, 0.1915, 0.7975], ["O", 0.6111, 0.0979, 0.2398]]}, "run_times": ["r²SCAN and HSE06 on the channel's crystal in our DFT code (8 atoms): 8 s on 16 vCPUs (Intel Xeon).", "melt, quench and vibrations of the glass with PET-MAD, 6 runs (98 atoms): 1,162 to 2,651 s each on 4 vCPUs (AMD EPYC, Intel Xeon).", "r²SCAN relaxation of the glass in our DFT code, 6 runs (98 atoms): 187 to 298 s each on 16 vCPUs (AMD EPYC).", "levels of the glass in our DFT code, once with HSE06 and twice with dielectric-dependent PBE0, 6 runs (98 atoms): 358 to 426 s each on 16 vCPUs (AMD EPYC).", "melt and quench of the insulator on the channel with PET-MAD, 10 runs (278 atoms): 808 to 1,559 s each on 16 vCPUs (AMD EPYC, Intel Xeon).", "r²SCAN relaxation of the stack in our DFT code, 10 runs (374 atoms): 238 to 761 s each on 16 vCPUs (AMD EPYC, Intel Xeon)."]}